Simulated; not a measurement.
{"formula": "Co3RhPt4", "space_group": "Pmma", "property": "plasma frequency and Fermi velocity", "method": {"name": "r²SCAN", "program": "The DFT code and BoltzTraP2 26.3.1", "known_error": "In our tests on 28 metals, its plasma frequencies missed the measured ones by 13% in the median and were mostly too high, most of all in the magnets Fe and FeSn, at 1.7 and 2.6 times the measured."}, "notes": ["BoltzTraP2 interpolated the bands from 7667 irreducible k-points. The sums over the Fermi surface are at 300 K, without spin–orbit coupling. The plasma frequency is Drude's, unscreened. All electrons are taken to have one mean free path λ, which isn't calculated. Correlations that make electrons heavier are left out.", "These are the figures of the magnetic order that is given, and can change much with that order.", "The remaining notes are on the crystal's structure and ground state.", "r²SCAN puts the magnetic metals Cr, Fe and Co too low in energy beside many of their compounds, so one that has been made can seem unstable, most of all where that element is among its competing phases.", "The magnetic orders were compared without spin–orbit coupling, which is strong on Rh, and can change which is lowest.", "r²SCAN can give a metal moments that are too large, or that the real one lacks, and can choose the wrong order."], "values": {"plasma_frequency_eV": 4.32, "rms_fermi_velocity_1e5_m_per_s": 3.55, "resistivity_times_mean_free_path_1e-16_ohm_m2": 11.2, "lowest_plasma_frequency_eV": 3.45, "highest_plasma_frequency_eV": 5.16, "resistivity_times_mean_free_path_along_best_axis_1e-16_ohm_m2": 8.22, "resistivity_times_mean_free_path_along_worst_axis_1e-16_ohm_m2": 15.8, "spin_polarisation_of_current_percent": 33}, "structure": {"cell": {"a": 8.767, "b": 5.369, "c": 4.682}, "sites": [["Co", "2a", 0, 0, 0], ["Co", "2e", 0.25, 0, 0.3248], ["Co", "2f", 0.25, 0.5, 0.3234], ["Rh", "2b", 0, 0.5, 0], ["Pt", "4h", 0, 0.2463, 0.5], ["Pt", "4k", 0.25, 0.2497, 0.8349]], "relaxed_in": "r²SCAN", "starting_structure": "a calculated one from the Alexandria database"}, "ground_state": {"method": "r²SCAN", "program": "dft", "energy_above_hull_meV_per_atom": 26, "magnetic_order": "ferromagnetic"}, "notes_on_the_results": {"notes": ["The plasma frequency is 5.16 eV along b, 4.19 along c and 3.45 along a, with a root mean square of 4.32.", "The resistivity times λ is 8.22 × 10⁻¹⁶ Ω m² along b, 12.0 along c and 15.8 along a, with a harmonic mean of 11.2.", "The mean plasma frequency is 3.53 eV for the majority spin and 2.49 eV for the minority spin, which add in squares. In these sums the two spins have 0.24 and 0.54 states per eV and atom, with root-mean-square velocities of 5.26 and 2.46 × 10⁵ m/s. With one relaxation time, the current's spin polarisation is 33%, in favour of the majority spin."]}, "run_times": {"this_property": ["r²SCAN single point with band energies, 62 runs (16 atoms, 432 k-points, spin-polarised): from 82 s (bands at 248 k-points) to 3.7 min (bands at 247 k-points) on 16 vCPUs (Intel Xeon), summing to 2.2 h.", "BoltzTraP2, band interpolation and Boltzmann transport, 5 runs (16 atoms, 29 bands): from 10 s (72 irreducible k-points) to 74 s (2,784 irreducible k-points) on 4 vCPUs (AMD EPYC), summing to 2.2 min.", "BoltzTraP2, band interpolation and Boltzmann transport (16 atoms, 29 bands, 7,667 irreducible k-points): 3.5 min on 32 vCPUs (Intel Xeon).", "Together these used 38 vCPU-hours."]}}